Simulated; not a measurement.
{"formula": "Gd(NO3)(OH)2", "space_group": "P2_1", "property": "relaxed structure and ground state", "method": {"name": "optB88-vdW", "program": "VASP 6.6.1", "in_general": "The crystal is relaxed with density functional theory in VASP, a plane-wave PAW code, using optB88-vdW, a nonlocal van der Waals functional, with spin. DFT starts from a learned potential's guess (PET-MAD or PET-OMat) where that lies near the starting structure, and from the starting structure too where the guess goes far. A few collinear magnetic orders are tried wherever a moment survives, and the relaxation keeps the starting symmetry unless such an order lowers it. All this is at 0 K, for perfectly ordered crystals, without zero-point energy, spin–orbit coupling or a Hubbard U. VASP gives the energies, forces and stresses, and our own optimiser moves the atoms and the cell, with the stress corrected for the finite cutoff."}, "structure": {"cell": {"a": 6.321, "b": 3.733, "c": 7.739, "beta": 96.66}, "sites": [["Gd", "2a", 0.2372, 0, 0.4076], ["N", "2a", 0.2804, 0.3739, 0.0701], ["H", "2a", 0.0957, 0.9987, 0.7603], ["H", "2a", 0.3346, 0.4796, 0.6917], ["O", "2a", 0.021, 0.0059, 0.6425], ["O", "2a", 0.1546, 0.1116, 0.0802], ["O", "2a", 0.3135, 0.5085, 0.9307], ["O", "2a", 0.3753, 0.4944, 0.2158], ["O", "2a", 0.3767, 0.4937, 0.5744]], "relaxed_in": "optB88-vdW", "starting_structure": "a measured one from the Crystallography Open Database", "before_relaxation": {"space_group": "P2_1", "cell": {"a": 6.355, "b": 3.723, "c": 7.749, "beta": 96.92}, "sites": [["Gd", "2a", 0.2369, 0, 0.4086], ["N", "2a", 0.2769, 0.3697, 0.0728], ["H", "2a", 0.0838, 0.9987, 0.7533], ["H", "2a", 0.3261, 0.4976, 0.6797], ["O", "2a", 0.02, 0.0097, 0.6403], ["O", "2a", 0.1529, 0.1111, 0.0842], ["O", "2a", 0.3104, 0.5017, 0.9319], ["O", "2a", 0.371, 0.4787, 0.2138], ["O", "2a", 0.3785, 0.5037, 0.5749]]}}, "values": {"volume_Å3_per_atom": 10.08, "density_g_per_cm3": 4.64, "formation_energy_eV_per_atom": -1.63, "band_gap_eV": 3.28, "least_direct_gap_eV": 3.28, "magnetic_order": "antiferromagnetic", "net_spin_moment_μB_per_formula_unit": 0.0, "largest_atomic_spin_moment_μB": 6.84}, "measured": ["Measured at an unlisted temperature: a = 6.355 Å, b = 3.723 Å, c = 7.749 Å and β = 96.92° (Song et al., Chemistry of Materials, 2017; COD 4002700). The relaxed volume is 0.3% smaller. In the measured cell, the relaxed fractional coordinates put every atom but H within 0.06 Å of its measured place, and every H within 0.13 Å. A measured place of H is often rough, above all where it was found with X-rays, which hardly see H and put it too near the atom that it is bonded to."], "notes_on_the_results": {"notes": ["Relaxed Gd(NO₃)(OH)₂: space group P2_1, 18 atoms in the primitive cell, 10.08 Å³ per atom, 4.64 g/cm³", "Neighbours: Gd has 9 O at 2.36 to 2.61 Å. N has 3 O (1 at 1.23, 1 at 1.27 and 1 at 1.30 Å). H1 has 1 O at 0.98 Å, and faces 1 O at 2.50 Å (O–H···O 157°). H2 has 1 O at 0.98 Å, and faces 1 O at 1.87 Å (O–H···O 167°). O1 and O5 have 1 H at 0.98 Å and 3 Gd at 2.36 to 2.50 Å. O2 has 1 N at 1.27 Å and 1 Gd at 2.56 Å. O3 has 1 N at 1.23 Å. O4 has 1 N at 1.30 Å and 2 Gd at 2.58 and 2.61 Å. The shortest Gd–Gd distance is 3.73 Å.", "The strongest bonds, judged by their lengths, form layers, and the shortest contact between those is H–O at 1.87 Å. Between atoms other than H it is O–O at 2.83 Å.", "DFT ends in this structure both from the starting structure and from a learned potential's guess.", "Formation energy: −1.630 eV per atom, from hcp Gd (space group P6_3/mmc, antiferromagnetic in optB88-vdW, unlike the real metal), N₂ molecules, H₂ molecules and O₂ molecules.", "Magnetism: antiferromagnetic, with no net moment. Spins are parallel out to 3.73 Å, and opposed in all of the Gd–Gd pairs at 3.94 Å. The spins form alternating (100) layers, 3.0 to 3.3 Å apart. The moments within atomic spheres, whose radii are about 0.4 of each atom's shortest bond and so grow with it, are Gd ±6.84 μB.", "No state is clearly lower than this one, of those found from ten collinear starts. On the structure relaxed from parallel spins, rougher runs with fewer k-points give the states these energies in meV per Gd, by the share of Gd–Gd pairs that are opposed: all at 3.73 Å, half at 3.94 Å and half at 6.92 Å, −1.5; this order (none at 3.73 Å, all at 3.94 Å and all at 6.92 Å), −1.0; none at 3.73 Å, half at 3.94 Å and all at 6.92 Å, −0.8; none at 3.73 Å, half at 3.94 Å and none at 6.92 Å, −0.4; parallel, 0. With each relaxed and with the full k-points, this state lies 1.0 meV per Gd below parallel spins. The list leaves out further states, from +0.6 up.", "Band gap (optB88-vdW): 3.28 eV, direct, at a point near k = (0.44, 0.41, −0.08). The conduction bands are as low at the zone-boundary point k = (0, 0.5, 0), to within 0.01 eV. Here k is in the reciprocal axes of the conventional cell."]}, "run_times": {"this_calculation": ["VASP, optB88-vdW single point, 16 runs (spin-polarised, light settings): from 40 s (18 atoms, 24 k-points) to 3.9 min (36 atoms, 16 k-points) on 32 vCPUs, summing to 31 min.", "The learned potential PET-OMat, finite-difference Hessian to precondition DFT's relaxation, 5 runs: from 12 s (18 atoms) to 17 s (36 atoms) on 4 vCPUs (AMD EPYC), summing to 73 s.", "VASP, optB88-vdW relaxation, 6 runs (spin-polarised): from 4.9 min (18 atoms, 120 k-points, 3 steps) to 28 min (36 atoms, 60 k-points, 3 steps) on 32 vCPUs (AMD EPYC), summing to 61 min.", "VASP, optB88-vdW single point with band energies (18 atoms, 120 k-points, bands at 355 k-points, spin-polarised): 13 min on 32 vCPUs (AMD EPYC).", "Together these used 56 vCPU-hours."]}}